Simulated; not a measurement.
{"formula": "HfPd6Zn", "space_group": "P4/mmm", "property": "plasma frequency and Fermi velocity", "method": {"name": "r²SCAN", "program": "The DFT code and BoltzTraP2 26.3.1", "known_error": "In our tests on 28 metals, its plasma frequencies missed the measured ones by 13% in the median and were mostly too high, most of all in the magnets Fe and FeSn, at 1.7 and 2.6 times the measured."}, "notes": ["BoltzTraP2 interpolated the bands from 2652 irreducible k-points. The sums over the Fermi surface are at 300 K, without spin–orbit coupling. The plasma frequency is Drude's, unscreened. All electrons are taken to have one mean free path λ, which isn't calculated. Correlations that make electrons heavier are left out."], "values": {"plasma_frequency_eV": 4.17, "rms_fermi_velocity_1e5_m_per_s": 4.05, "resistivity_times_mean_free_path_1e-16_ohm_m2": 13.7, "lowest_plasma_frequency_eV": 4.03, "highest_plasma_frequency_eV": 4.42, "resistivity_times_mean_free_path_along_best_axis_1e-16_ohm_m2": 11.2, "resistivity_times_mean_free_path_along_worst_axis_1e-16_ohm_m2": 15.5}, "structure": {"cell": {"a": 5.614, "c": 3.86}, "sites": [["Hf", "1a", 0, 0, 0], ["Pd", "2f", 0, 0.5, 0], ["Pd", "4k", 0.2528, 0.2528, 0.5], ["Zn", "1c", 0.5, 0.5, 0]], "relaxed_in": "r²SCAN", "starting_structure": "a calculated one from the Alexandria database"}, "ground_state": {"method": "r²SCAN", "program": "dft", "energy_above_hull_meV_per_atom": 15, "magnetic_order": "none"}, "notes_on_the_results": {"notes": ["The plasma frequency is 4.03 eV in the ab plane and 4.42 along c, with a root mean square of 4.17. On their own k-mesh, these sums have 0.62 states per eV and atom at the Fermi level.", "The resistivity times λ is 15.5 × 10⁻¹⁶ Ω m² in the ab plane and 11.2 along c, with a harmonic mean of 13.7."]}, "run_times": {"this_property": ["r²SCAN single point with band energies, 2 runs (8 atoms, 350 k-points): 17 s (bands at 70 k-points) and 20 s (bands at 180 k-points) on 4 vCPUs (AMD EPYC).", "r²SCAN single point with band energies, 9 runs (8 atoms, 350 k-points): from 9 s (bands at 420 k-points) to 18 s (bands at 884 k-points) on 16 vCPUs (AMD EPYC), summing to 2.3 min.", "BoltzTraP2, band interpolation and Boltzmann transport, 5 runs (8 atoms): from 6 s (6 bands, 180 irreducible k-points) to 54 s (7 bands, 2,652 irreducible k-points) on 4 vCPUs (Intel Xeon), summing to 90 s.", "Together these used 45 vCPU-minutes."]}}